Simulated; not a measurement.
{"formula": "ZnGa2Se4", "space_group": "I-4", "property": "point defect", "of": {"defect": "Se on Ga's site", "site": ["Ga", "2b", 0, 0, 0.5]}, "method": {"name": "r²SCAN supercell at one k-point, searched from several starting structures in PBEsol, corrected for its size, and set against HSE06's band edges", "program": "VASP 6.6.1, with our DFT code for the band edges and the permittivity, and pydefect 0.10.1 for the correction", "known_error": "This sort of defect wasn't checked systematically, but donors' levels deeper than 0.1 eV were 0.4 eV from measured ones on average, and anion vacancies' 0.6 eV; formation energies were 0.5 eV off for Schottky and Frenkel pairs, nearly all in halides, and a like calculation of neutral oxygen vacancies was 0.8 eV off."}, "notes": ["The remaining notes are on the crystal's structure and ground state.", "The gap in r²SCAN is typically 20 to 30% too narrow, by our tests."], "caution": "Some of these results are doubtful; see the notes after them.", "structure": {"cell": {"a": 5.569, "c": 10.929}, "sites": [["Zn", "2a", 0, 0, 0], ["Ga", "2b", 0, 0, 0.5], ["Ga", "2c", 0, 0.5, 0.25], ["Se", "8g", 0.2362, 0.257, 0.6322]], "relaxed_in": "r²SCAN", "starting_structure": "a calculated one from the Materials Project"}, "values": {"host_band_gap_eV": 2.52, "stable_charges": [1, 0, -1, -3], "further_charges_may_be_stable": true, "transition_levels": [{"charges": "+1/0", "above_valence_band_eV": 0.89, "below_conduction_band_eV": 1.62}, {"charges": "0/-1", "above_valence_band_eV": 1.39, "below_conduction_band_eV": 1.13}, {"charges": "-1/-3", "above_valence_band_eV": 2.44, "below_conduction_band_eV": 0.08}], "formation_energy_with_fermi_level_at_valence_band_top_eV": {"+1": 0.84, "0": 1.74, "-1": 3.12, "-2": 5.64, "-3": 8.0}, "formation_energy_with_fermi_level_in_mid_gap_eV": 1.74, "growth_for_these_energies": {"favours_the_defect": "most", "chemical_potentials_from_elements_at_0_K_eV": {"Se": 0.0, "Ga": -1.85}, "in_equilibrium_with": ["elemental Se", "solid ZnSe from the Materials Project"]}, "opposite_growth": {"chemical_potentials_from_elements_at_0_K_eV": {"Se": -0.93, "Ga": -0.45}, "in_equilibrium_with": ["solid ZnSe from the Materials Project", "solid GaSe from the Materials Project"], "adds_to_formation_energy_eV": 2.33}, "unpaired_electrons": {"+1": 0, "0": 1, "-1": 0, "-3": 0}, "capture_of_a_carrier": {"charge_before": -1, "captures": "hole", "zero_phonon_line_eV": 1.39, "relaxation_energy_eV": 0.29, "mean_phonon_energy_meV": 20, "huang_rhys_factor": 14.4, "classical_barrier_to_nonradiative_capture_eV": 1.03, "emission_peak_if_radiative_eV": 1.1, "emission_width_at_300_K_eV": 0.3}}, "ground_state": {"method": "r²SCAN", "program": "our DFT code", "energy_above_hull_meV_per_atom": 0, "magnetic_order": "none"}, "notes_on_the_results": {"notes": ["Charges from +3 to −3 were calculated, in a supercell of 56 atoms whose images lie 11.1 Å apart. There, at one mean-value k-point, away from Γ, VASP relaxed 21 defect structures with PBEsol, and then, with r²SCAN, the best at each charge that the defect held. A relaxation stops, often at its first step in the second functional, once it is predicted to gain under 4 meV more in the first or 8 meV in the second, and that gain is counted. One that runs out of steps may have up to 50 meV left. The size correction (after Kumagai and Oba) uses a static permittivity of 9.6 to 10.1 by axis. Of two sites it is on the one that is lowest at a charge of +3, by 0.06 eV in PBEsol. Its other charges were started only there, and on another site its levels may differ.", "Aligned by the mean electrostatic potential, HSE06's valence-band top lies 0.28 eV below r²SCAN's, and its conduction-band bottom 0.21 eV above r²SCAN's, whose gap is 2.02 eV with the supercell's settings. Unless it is said below, a deep level stays put while those edges move, so its depth changes by that edge's shift.", "The level (−1/−3) takes more than one electron at once, but there the charge −2 lies 0.08 eV higher, so near that a negative U isn't shown.", "At a charge of +1, it has 4 Se at 2.53 to 2.64 Å, where Ga had 4 Se at 2.42 Å. At a charge of 0, with one unpaired electron and 84% of the atoms' spin on two Se, it has 4 Se at 2.54 to 3.03 Å, where Ga had 4 Se at 2.42 Å, and lies 0.6 Å off the site. At a charge of −1, it has 3 Se at 2.55 to 2.59 Å, where Ga had 4 Se at 2.42 Å (of which 1 Se is now 3.39 Å away), and lies 0.9 Å off the site. At a charge of −3, it has 1 Ga at 2.48 Å and 2 Se at 2.50 to 2.64 Å, where Ga had 4 Se at 2.42 Å (of which 2 Se are now 3.34 to 3.41 Å away), and lies 1.4 Å off the site, and one Se atom has moved 0.9 Å away from the defect's site.", "At a charge of −1 the defect can capture a hole from the valence-band top, which frees 1.39 eV. The atoms then move, by 3.4 amu^½ Å in mass-weighted distance, and give 0.29 eV to phonons, so the emission peaks at 1.10 eV. Of that relaxation, 0.07 eV is the correction for the cell's size, mostly for the ions' polarisation beyond it. The motion and its forces are only those within the cell. By the forces that set off that motion, the phonons' mean energy is 20 meV, and so the Huang–Rhys factor is 14. That makes the band 0.18 eV wide at half its height in the cold, and 0.30 eV at 300 K. The two states' parabolas cross 1.0 eV up, which is the classical barrier to capture without light. Any error in HSE06's gap passes into these energies. Stiff modes rule the phonons' mean energy, so the Huang–Rhys factor is a lower bound. In our tests in GaN, this method's emission peaks were 0.15 to 0.9 eV too low.", "That near the conduction-band bottom, and at so high a charge, (−1/−3) may not lie in the gap at all, given the error of the correction for the cell's size.", "The level (−1/−3) lies inside r²SCAN's own conduction band, and would leave the gap if it moved with that edge to HSE06's. Only the nearest neighbours are listed, so longer bonds may be left out. HSE06 often makes so wide a gap too narrow, by a few tenths of an eV or, in the widest, by over 2 eV, so levels may lie further from one edge or both than is given, and one just inside the true gap may be missed. The edges' error also passes into the formation energies of charged states, and of those with a shallow or localised carrier."]}, "run_times": {"this_property": ["Our DFT code, r²SCAN single point (7 atoms, 4×4×4 k-mesh): 7 s on 4 vCPUs (AMD EPYC).", "Our DFT code, HSE06 single point with band energies (7 atoms, 4×4×4 k-mesh, bands at 2 k-points): 37 s on 16 vCPUs (AMD EPYC).", "Our DFT code, r²SCAN single point with band energies (7 atoms, 128 k-points, bands at 4 k-points): 13 s on 4 vCPUs (AMD EPYC).", "Our DFT code, r²SCAN DFPT Γ-point phonons, permittivity and Born charges with their ground state (7 atoms, 5×5×5 k-mesh, further k-points of its own for the field's response): 41 s on 16 vCPUs (AMD EPYC).", "pydefect, finite-size charge corrections, 23 runs: 2 to 6 s each on 4 vCPUs (AMD EPYC), summing to 53 s.", "Its runs, timed or not, include those on the perfect crystal, and any on an element, but not those behind its hull of competing phases."]}}